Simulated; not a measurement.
{"formula": "LaAu2AlSn", "space_group": "P4/nmm", "property": "relaxed structure and formation energy", "method": {"name": "r²SCAN", "program": "our DFT code", "known_error": "On alloys and other crystals with few anions or none in our tests, it missed measured formation enthalpies by 0.05 eV per atom and volumes by 1.5% on average. Its competing phases and elements may have used any of our builds. Put on one zero, their energies agreed within 0.13 meV per atom in nine of ten, but about one magnetic run in fifty ended in another state."}, "notes": ["A learned potential took the relaxation's first steps, and DFT finished it. No distortion of lower symmetry was looked for, except any that an order of spins or orbitals brings, so the crystal may be unstable against one.", "The values with spin–orbit coupling rest on a further run, with no atom moved. All the others leave it out. In our tests on six compounds, our DFT code and VASP differed by 0.01 eV per atom on average in the coupling's effect on the formation energy.", "The hull is built from a list of measured and predicted phases of these elements, in the same method. Most of those were relaxed by a learned potential and then loosely by DFT, which in a few left the potential's cell as it was.", "In our tests the cohesive energies of 22 transition metals missed by 0.4 eV per atom on average, and a compound carries its elements' errors in proportion.", "The states at the Fermi level are averaged over about 0.1 eV.", "A label such as Au1 counts that element's sites, in the structure's order.", "The formation energy is relative to double hcp La, fcc Au, fcc Al and grey Sn.", "Our list of phases has no other structure of this formula, so none was compared.", "r²SCAN puts grey tin, the reference for Sn, about 0.1 eV per atom too far below white tin, the metal (against the real difference in Mehl et al., arXiv:2010.07168). So a metal's formation energy can be about 0.1 eV too high for each Sn atom, as our fit to measured intermetallics also finds, with a wide scatter. That changes its energy above the hull only where elemental Sn is a competing phase."], "structure": {"origin_choice": 2, "cell": {"a": 4.532, "c": 10.958}, "sites": [["La", "2c", 0.25, 0.25, 0.2531], ["Au", "2a", 0.75, 0.25, 0], ["Au", "2c", 0.25, 0.25, 0.6126], ["Al", "2b", 0.75, 0.25, 0.5], ["Sn", "2c", 0.25, 0.25, 0.857]], "relaxed_in": "r²SCAN", "before_relaxation": {"source": "a calculated one from the Open Quantum Materials Database", "space_group": "P4/nmm", "origin_choice": 2, "cell": {"a": 4.561, "c": 10.974}, "sites": [["La", "2c", 0.25, 0.25, 0.2541], ["Au", "2a", 0.75, 0.25, 0], ["Au", "2c", 0.25, 0.25, 0.6109], ["Al", "2b", 0.75, 0.25, 0.5], ["Sn", "2c", 0.25, 0.25, 0.8555]]}}, "values": {"formation_energy_eV_per_atom": -0.773, "energy_above_hull_meV_per_atom": 0, "cohesive_energy_eV_per_atom": 4.3, "band_gap_eV": 0.0, "states_at_fermi_level_per_eV_per_atom": 0.36, "unenhanced_sommerfeld_coefficient_mJ_per_K2_per_mol_of_atoms": 0.85, "density_g_per_cm3": 10.01, "volume_Å3_per_atom": 22.5, "magnetic_order": "none", "formation_energy_with_spin_orbit_eV_per_atom": -0.795, "band_gap_with_spin_orbit_eV": 0.0, "states_at_fermi_level_with_spin_orbit_per_eV_per_atom": 0.36, "dimensions_of_bonding": 3, "is_polar": false, "nearest_neighbours_Å": {"Au–Al": 2.58, "Au–Sn": 2.68, "La–Sn": 3.42}, "neighbours": {"La": "4 Sn at 3.42 Å, 8 Au (4 at 3.53 and 4 at 3.58 Å) and 4 Al at 3.53 Å", "Au1": "4 Sn at 2.76 Å, 4 Au at 3.20 Å and 4 La at 3.58 Å", "Au2": "4 Al at 2.58 Å, 1 Sn at 2.68 Å and 4 La at 3.53 Å", "Al": "4 Au at 2.58 Å, 4 Al at 3.20 Å and 4 La at 3.53 Å", "Sn": "5 Au (1 at 2.68 and 4 at 2.76 Å) and 4 La at 3.42 Å"}, "lowest_mixture_of_other_formulas": [{"formula": "LaAu3Al2", "space_group": "Pnma", "share_of_atoms": 0.3, "formation_energy_eV_per_atom": -0.769, "structure_is_by_analogy": true}, {"formula": "LaAuSn", "space_group": "P6_3mc", "share_of_atoms": 0.3, "formation_energy_eV_per_atom": -0.956, "structure_is_from": "the Materials Project"}, {"formula": "LaAu2Sn2", "space_group": "P2_1/m", "share_of_atoms": 0.25, "formation_energy_eV_per_atom": -0.669, "structure_is_from": "our own calculations"}, {"formula": "AuAl2", "space_group": "Fm-3m", "share_of_atoms": 0.15, "formation_energy_eV_per_atom": -0.483, "structure_is_from": "the Materials Project"}], "energy_above_that_mixture_meV_per_atom": -16}, "notes_on_the_results": {"notes": ["The relaxed crystal is itself among the listed phases, one from OQMD.", "No lower state came from starting with parallel or opposed spins."]}, "run_times": {"relaxation_and_ground_state": ["The learned potential PET-MAD, first guess at the structure, which DFT may not use (10 atoms): 10 s on 4 vCPUs (AMD EPYC).", "Our DFT code, r²SCAN single point, 9 runs: from 9 s (10 atoms, 144 k-points, light settings) to 30 s (20 atoms, 72 k-points, spin-polarised, light settings) on 4 vCPUs (AMD EPYC), summing to 2.5 min.", "Our DFT code, r²SCAN single point, 2 runs (20 atoms, 72 k-points, spin-polarised, light settings): 13 to 21 s each on 16 vCPUs (AMD EPYC).", "Our DFT code, r²SCAN relaxation (10 atoms, 192 k-points, 4 steps): 8 s on 16 vCPUs (AMD EPYC).", "Our DFT code, r²SCAN single point with band energies (10 atoms, 196 k-points, bands at 121 k-points): 12 s on 16 vCPUs (AMD EPYC).", "Our DFT code, r²SCAN single point with density of states (10 atoms, 147 k-points, 1,176-point k-mesh for the density of states): 8 s on 16 vCPUs (AMD EPYC).", "Our DFT code, r²SCAN+SOC single point with density of states (10 atoms, 147 k-points, 1,176-point k-mesh for the density of states): 28 s on 16 vCPUs (AMD EPYC).", "Together these used 35 vCPU-minutes."]}}